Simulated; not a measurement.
{"formula": "AgBi2Se3Cl", "space_group": "P2_1/m", "property": "point defect", "of": {"defect": "N on Se's site", "site": ["Se", "2e", 0.0458, 0.25, 0.151]}, "method": {"name": "DD-RSH-CAM supercell at one k-point, with the atoms held where r²SCAN+rVV10 left them after a search in PBEsol, and corrected for its size", "program": "VASP 6.6.1, with our DFT code for the band gap and the permittivities, and pydefect 0.10.1 for the correction", "known_error": "Four deep acceptors' levels were 0.4 to 1.2 eV deeper than measured."}, "notes": ["Only the nearest neighbours are listed, so longer bonds may be left out.", "A shallow level's depth isn't the hybrid's own, since the model takes its mass and permittivity from the study in r²SCAN.", "The remaining notes are on the crystal's structure and ground state.", "r²SCAN+rVV10 puts Cu's and Ag's filled d levels too high, so such a compound's gap is typically 0.6 to 1.1 eV too narrow, and can close.", "With spin–orbit coupling a gap in r²SCAN+rVV10 is usually too narrow, so it needn't be nearer the real one than the gap without."], "caution": "Some of these results are doubtful; see the notes after them.", "structure": {"cell": {"a": 8.025, "b": 4.105, "c": 11.145, "beta": 104.13}, "sites": [["Ag", "2e", 0.0488, 0.25, 0.4136], ["Bi", "2e", 0.1912, 0.25, 0.9329], ["Bi", "2e", 0.5334, 0.25, 0.3425], ["Se", "2e", 0.0458, 0.25, 0.151], ["Se", "2e", 0.2024, 0.25, 0.6649], ["Se", "2e", 0.69, 0.25, 0.5884], ["Cl", "2e", 0.5948, 0.25, 0.9021]], "relaxed_in": "r²SCAN+rVV10", "starting_structure": "a measured one from the Crystallography Open Database"}, "values": {"host_band_gap_eV": 1.17, "stable_charges": [0, -1], "transition_levels": [{"charges": "0/-1", "above_valence_band_eV": 0.0, "below_conduction_band_eV": 1.17, "kind": "shallow acceptor"}]}, "ground_state": {"method": "r²SCAN+rVV10", "program": "our DFT code", "energy_above_hull_meV_per_atom": 0, "magnetic_order": "none"}, "notes_on_the_results": {"notes": ["Charges from +1 to −1 were calculated, in a supercell of 56 atoms whose images lie 11.5 Å apart. There, at one mean-value k-point, away from Γ, VASP relaxed ten defect structures with PBEsol, and then, with r²SCAN+rVV10, the best at each charge that the defect held. A relaxation stops, often at its first step in the second functional, once it is predicted to gain under 4 meV more in the first or 8 meV in the second, and that gain is counted. One that runs out of steps may have up to 50 meV left. The size correction (after Kumagai and Oba) uses a static permittivity of 21 to 115 by axis. Of three sites it is on the one that is lowest at a charge of −1, by 0.02 and 0.41 eV in PBEsol. Its other charges were started only there, and on another site its levels may differ.", "VASP then ran DD-RSH-CAM on two of the defect's structures and on the perfect cell, with the atoms held. Those are the states that were stable in r²SCAN or might become so, and the hybrid hasn't tested any other charge. The valence-band top is the perfect cell's highest level, moved by r²SCAN's step from its k-point to the true top, and the gap of 1.2 eV is DD-RSH-CAM's by our DFT code. These values leave out spin–orbit coupling, which narrows the ground state's gap by 0.23 eV. DD-RSH-CAM's share of exact exchange falls from 100% at short range to 8% at long range, which is the inverse of the crystal's electronic permittivity, and is half way between at 0.4 Å.", "As the Fermi level rises through the gap, the defect's charge goes from 0 to −1. (0/−1) is shallow: no deeper state of its hole was found, and a hydrogen-like model with a calculated band mass of 0.56 free-electron masses binds it by under 0.01 eV. No positive state was found to be stable in the gap.", "Counting from the valence-band top, the study from r²SCAN+rVV10's energies, in HSE06's gap of 1.1 eV, has (0/−1) shallow, under 0.01 eV from the valence-band top by a hydrogen-like model.", "At a charge of −1, it has 3 Bi at 2.24 Å, where Se had 3 Bi at 2.80 to 2.94 Å and 1 Ag at 2.92 Å (of which 1 Ag is now 3.28 Å away), and lies 0.6 Å off the site.", "In DD-RSH-CAM some of the charge is in a band at a charge of 0, so that state is left out.", "These further numbers aren't settled. A state at a charge of 0 isn't counted, since some of the charge is in a band. If it is counted, then by DD-RSH-CAM's own states, at 0 and −1, (0/−1) lies 0.02 eV inside the valence band. The energy of so spread a hole depends on the cell. At its one k-point, the perfect crystal's highest filled level lies 0.18 eV below the valence-band top, and the hole gains up to 0.13 eV by exchange with itself."]}, "run_times": {"this_property": ["Our DFT code, r²SCAN DFPT permittivity and Born charges with their ground state (14 atoms, 70 k-points, 270-point k-mesh for the density and further k-points of its own for the field's response): 3.1 min on 16 vCPUs (AMD EPYC).", "Our DFT code, RPA@r²SCAN dielectric matrix at one q-point with its ground state (14 atoms, 2 k-points, 1,485 empty bands, 150 eV screening cutoff): 44 s on 16 vCPUs (AMD EPYC).", "Our DFT code, DD-RSH-CAM single point, 2 runs (14 atoms, 48 k-points): 3.6 to 4.2 min each on 16 vCPUs (AMD EPYC).", "Our DFT code, DD-RSH-CAM's screened stand-in single point with band energies (14 atoms, 48 k-points, bands at 7 k-points): 5.8 min on 16 vCPUs (AMD EPYC).", "Our DFT code, r²SCAN single point (14 atoms, 30 k-points): 15 s on 4 vCPUs (AMD EPYC).", "Our DFT code, r²SCAN single point (14 atoms, 120 k-points): 10 s on 16 vCPUs (AMD EPYC).", "Our DFT code, r²SCAN single point with band energies, 2 runs (14 atoms, 70 k-points): 16 s (bands at 79 k-points) and 20 s (bands at 134 k-points) on 16 vCPUs (AMD EPYC).", "Our DFT code, r²SCAN single point with band energies, 3 runs (14 atoms, 70 k-points): from 20 s (bands at 5 k-points) to 22 s (bands at 10 k-points) on 4 vCPUs (AMD EPYC), summing to 63 s.", "Our DFT code, HSE06 single point with band energies (14 atoms, 48 k-points, bands at 6 k-points): 5.1 min on 16 vCPUs (AMD EPYC).", "Our DFT code, HSE06 single point (14 atoms, 48 k-points): 3.6 min on 16 vCPUs (AMD EPYC).", "Our DFT code, r²SCAN single point with band energies (14 atoms, 70 k-points, bands at 4 k-points): 19 s on 4 vCPUs (AMD EPYC).", "Our DFT code, r²SCAN DFPT Γ-point phonons, permittivity and Born charges with their ground state (14 atoms, 70 k-points, 270-point k-mesh for the density and further k-points of its own for the field's response): 5.3 min on 16 vCPUs (AMD EPYC).", "Our DFT code, r²SCAN DFPT Γ-point phonons with their ground state (14 atoms, 240 k-points): 2.6 min on 16 vCPUs (AMD EPYC).", "pydefect, finite-size charge corrections, 10 runs: 2 to 3 s each on 4 vCPUs, summing to 23 s.", "Its runs, timed or not, include those on the perfect crystal, and the semilocal search for the defect's structures."]}}